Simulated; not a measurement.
{"formula": "MnAl2I8", "space_group": "C2/m", "property": "Bader charges", "method": {"name": "r²SCAN+U+rVV10 (U = 1.7 eV on Mn), with Bader's analysis of the density", "program": "our DFT code", "known_error": "In our tests on over 100 crystals, our DFT code's and VASP's mean charges of an element differed by 0.01 e in the median, and by about 0.3 e at most, in perchlorates, where our DFT code's match a calculation with all the electrons."}, "notes": ["A Bader charge is not an oxidation state: in a salt it's usually smaller, and in an alloy it also counts how the atoms share the space.", "Our own script averages the atoms' charges, and gives any maximum of the density on a bond between two like atoms of a non-metal or metalloid to those atoms.", "The values leave out spin–orbit coupling.", "The remaining notes are on the crystal's structure and ground state.", "In our tests on five chlorides and bromides, the gap in r²SCAN with a U was up to 1.5 eV too narrow.", "With spin–orbit coupling a gap in r²SCAN+U+rVV10 is usually too narrow, so it needn't be nearer the real one than the gap without.", "r²SCAN+U+rVV10 can choose the wrong magnetic order, or give one to a crystal that really has none."], "caution": "The crystal's structure or ground state is in some doubt; see the notes after the results.", "structure": {"cell": {"a": 14.511, "b": 8.704, "c": 6.842, "beta": 91.95}, "sites": [["Mn", "2a", 0, 0, 0], ["Al", "4i", 0.1741, 0, 0.6213], ["I", "4i", 0.1736, 0, 0.2477], ["I", "4i", 0.3393, 0, 0.7378], ["I", "8j", 0.084, 0.2301, 0.757]], "relaxed_in": "r²SCAN+U+rVV10 (U = 1.7 eV on Mn)", "starting_structure": "a calculated one from the Open Quantum Materials Database"}, "values": {"mean_charges_e": {"Mn": 1.22, "Al": 2.19, "I": -0.7}, "mean_basin_volumes_Å3": {"Mn": 13.8, "Al": 6.8, "I": 50.2}}, "ground_state": {"method": "r²SCAN+U+rVV10", "program": "our DFT code", "energy_above_hull_meV_per_atom": 0, "magnetic_order": "antiferromagnetic"}, "notes_on_the_results": {"notes": ["The remaining notes are on the crystal's structure and ground state.", "The crystal's relaxation moved far from the starting structure.", "The ground state's band edges weren't searched for again with spin–orbit coupling, so its gap with that may be too wide."]}, "run_times": {"this_property": ["Our DFT code, r²SCAN+U+rVV10 single point with Bader charges (22 atoms, 45 k-points, spin-polarised): 40 s on 16 vCPUs (AMD EPYC)."]}}